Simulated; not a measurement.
{"formula": "TiS2", "space_group": "P-3m1", "property": "electric field gradients and quadrupole couplings", "method": {"name": "r²SCAN+rVV10", "program": "dft", "known_error": "In our tests on 74 crystals, 83 quadrupole couplings of various elements lay typically 10% from the measured ones, and within 25% four times in five, though small ones can be far off."}, "notes": ["The gradients are for atoms at rest. Vzz is the tensor's principal value of largest size. A coupling is the size of eQVzz/h, for the isotope's tabulated quadrupole moment Q (Stone, IAEA, INDC(NDS)-0833, 2021)."], "caution": "The crystal's structure or ground state is in some doubt; see the notes after the results.", "values": {"sites": {"Ti": {"Vzz_1e21_V_per_m2": -1.73, "asymmetry": 0.0, "Vzz_axis": "along c", "isotope": "49Ti", "quadrupole_coupling_size_MHz": 10.4, "highest_NQR_line_MHz": 2.22}, "S": {"Vzz_1e21_V_per_m2": -1.17, "asymmetry": 0.0, "isotope": "33S", "quadrupole_coupling_size_MHz": 1.97, "highest_NQR_line_MHz": 0.983}}}, "structure": {"cell": {"a": 3.411, "c": 5.74}, "sites": [["Ti", "1a", 0, 0, 0], ["S", "2d", "1/3", "2/3", 0.2448]], "relaxed_in": "r²SCAN+rVV10", "starting_structure": "a calculated one from the Materials Project"}, "ground_state": {"method": "r²SCAN+rVV10", "program": "dft", "energy_above_hull_meV_per_atom": 0, "magnetic_order": "none"}, "notes_on_the_results": {"notes": ["The remaining notes are on the crystal's structure and ground state.", "The crystal's relaxation began in space group P-3m1 with 9 atoms in the primitive cell, and ended within 0.03 Å of a smaller cell in that group.", "In r²SCAN+rVV10, a gap as narrow as this crystal's is often half the real one, or less."]}, "run_times": {"this_property": ["r²SCAN+rVV10 single point with electric field gradients (3 atoms, 847 k-points): 6 s on 4 vCPUs (AMD EPYC)."]}}